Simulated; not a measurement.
{"formula": "(NH4)2C2O4·H2O", "space_group": "P2_12_12", "property": "spin–orbit splittings at the band edges", "method": {"name": "r²SCAN with spin–orbit coupling", "program": "dft", "known_error": "In our tests on 11 semiconductors with no atom heavier than tellurium, r²SCAN's split-off energies were typically 5% under the measured ones (in Carrier and Wei, arXiv:cond-mat/0403409), while its gaps are usually too narrow, and its spin splittings have had only one test against measurement (Sakano et al., arXiv:1205.3005)."}, "notes": ["The bands, and so the gap, were made self-consistent with spin–orbit coupling, with no atom moved.", "Coordinates of k are in the reciprocal axes of the conventional cell.", "The remaining notes are on the crystal's structure and ground state.", "In a crystal of molecules, the gap in r²SCAN+rVV10 was typically 35 to 45% narrower than by G₀W₀ in our tests."], "structure": {"cell": {"a": 7.959, "b": 10.313, "c": 3.614}, "sites": [["C", "4c", 0.0939, 0.478, 0.4308], ["H", "4c", 0.0161, 0.7348, 0.761], ["H", "4c", 0.0597, 0.8561, 0.0718], ["H", "4c", 0.0982, 0.02, 0.4806], ["H", "4c", 0.1458, 0.706, 0.1128], ["H", "4c", 0.2066, 0.8064, 0.7661], ["O", "2a", 0, 0, 0.3245], ["O", "4c", 0.1233, 0.3608, 0.5013], ["O", "4c", 0.2028, 0.5623, 0.3571], ["N", "4c", 0.1064, 0.7769, 0.9291]], "relaxed_in": "r²SCAN+rVV10", "starting_structure": "a measured one from the Crystallography Open Database"}, "values": {"r²SCAN_gap_without_the_coupling_eV": 3.78, "r²SCAN_gap_with_the_coupling_eV": 3.78, "valence_top_at": "zone-boundary point k = (0, 0, 0.5)", "conduction_bottom_at": "zone-boundary point k = (0, 0, 0.5)", "valence_spin_splitting_meV": 0, "valence_spin_splitting_coefficient_α_eV_Å": "under 0.05", "conduction_spin_splitting_meV": 0, "conduction_spin_splitting_coefficient_α_eV_Å": "under 0.05"}, "ground_state": {"method": "r²SCAN+rVV10", "program": "dft", "energy_above_hull_meV_per_atom": 25, "magnetic_order": "none"}, "notes_on_the_results": {"notes": ["Without the coupling, neither edge is a threefold level that lies clear of the other bands, so no split-off energy is given.", "Spins at the valence edge: the band's two branches lie within 1 meV of each other. Near the zone-boundary point k = (0, 0, 0.5) they have no splitting that is linear in k, or one with a coefficient under 0.05 eV Å. The fit gives about 0.006, which is too small to be resolved here.", "Spins at the conduction edge: the band's two branches lie within 1 meV of each other. Near the zone-boundary point k = (0, 0, 0.5) they have no splitting that is linear in k, or one with a coefficient under 0.05 eV Å.", "The remaining notes are on the crystal's structure and ground state.", "Its volume ends 6% smaller than in the measured structure from which it began. The calculation leaves out thermal and zero-point expansion."]}, "run_times": {"this_property": ["r²SCAN single point (38 atoms, 40 k-points): 13 s on 4 vCPUs (AMD EPYC).", "r²SCAN single point (38 atoms, 120 k-points): 12 s on 16 vCPUs (AMD EPYC).", "r²SCAN single point with band energies (38 atoms, 40 k-points, bands at 66 k-points): 16 s on 16 vCPUs (AMD EPYC).", "r²SCAN single point with band energies (38 atoms, 40 k-points, bands at 4 k-points): 11 s on 4 vCPUs (AMD EPYC).", "r²SCAN+SOC single point with band energies (38 atoms, 40 k-points, with a search for the band edges over many further k-points): 54 s on 16 vCPUs (AMD EPYC).", "Together these used 23 vCPU-minutes."]}}